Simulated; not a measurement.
{"title": "A matched pair for the selective deposition of Mo: MoO₂Cl₂, with SiMe₃(NMe₂) as the inhibitor, on Cu(111) and on HfO₂", "precursor": "MoO₂Cl₂ [dichlorodioxomolybdenum]", "inhibitor": "SiMe₃(NMe₂) [(dimethylamino)trimethylsilane]", "co-reactant": "H₂ [hydrogen]", "series": ["Selective deposition: MoO₂Cl₂ [dichlorodioxomolybdenum], after SiMe₃(NMe₂) [(dimethylamino)trimethylsilane], on two surfaces. The first is each member in turn, and the second is amorphous HfO₂ with 6.7 OH per nm²", "Selective deposition: each precursor, after SiMe₃(NMe₂) [(dimethylamino)trimethylsilane], on two surfaces. The first is bare Cu(111), and the second is amorphous HfO₂ with 6.7 OH per nm²", "Selective deposition: MoO₂Cl₂ [dichlorodioxomolybdenum], after each inhibitor, on two surfaces. The first is bare Cu(111), and the second is amorphous HfO₂ with 6.7 OH per nm²"], "method": "Plane-wave PAW DFT, on periodic slabs. Learned potentials quenched any glass and proposed the poses and paths, and r²SCAN+rVV10 refined the lowest, so it gives the structures, bond lengths and charges. The other functionals' energies are single points on those structures, with hybrids only where the slab has a gap. A lower pose or path may exist, and only a few sorts of first reaction were searched. On a layer those were up to three sorts at what is left of the surface, and one attack on the inhibitor.", "known_errors": "Such calculations failed our test of whether they predict a measured selectivity. A kinetic rule, which we fixed beforehand, turned their energies into a call of growth on one surface, on the other, or with no selectivity. It was right for 22 of 50 published cases (44%), where always saying “no selectivity” is right for 25. Of the 25 selective cases it got 6 and had 3 backwards, and it called 9 of the other 25 selective. Where all the functionals agreed it was right for 19 of 38. On 24 further cases it got 11, as does that same guess. This tests the slabs, the energies and that rule together, and says nothing of any one energy's accuracy. The simpler comparisons of rates that are given here weren't tested themselves, and neither they nor the methods' agreement should be read as a forecast of whether or where a film grows. Each surface is one small, ideal patch, which is taken to stay as it is. A rate is that of the most reactive site that was found, however scarce, so a face with few such sites can seem as reactive as one with many. Steps, grain boundaries, dirt, later reactions, the precursor's decomposition in the gas and the growth of nuclei are left out, so a ratio of first steps' rates isn't a film's selectivity. This method's transition states missed our check against measurements: r²SCAN+rVV10 put 18 of 19, mostly of small molecules on silicon and metals, lower against the gas than experiments do, and was off by 0.38 eV on average (76% of their mean size, or 3.7 decades in a rate at 250 °C), and rev-vdW-DF2 by 0.30 eV (59%). A second check judged r²SCAN+rVV10's mean errors by pass marks that we fixed beforehand. Its measurements are mostly of small molecules, and its desorptions mostly of weakly bound ones, near 200 K. The 55 free-energy barriers to desorption from metals were 22% off, mostly too high, which passes, but is no better than guessing one value for all (rev-vdW-DF2 was 30% off, mostly too low, and misses). Without Au and Ag r²SCAN+rVV10's error is 32%, which would miss. The 31 on bare oxides and graphite were 18% off, which passes (rev-vdW-DF2 was 29% off, and misses). The 20 prefactors of desorption were 1.5 decades off, mostly too high, which only just passes, but is no better than guessing one value for all. The 16 free-energy barriers to a first reaction on metals were 26% off, mostly too low, which misses (rev-vdW-DF2 was 26% off, mostly too low, and misses). The 14 free-energy barriers to a layer's decomposition on metals were 51% off, mostly too high, which misses, and is no better than guessing one value for all (rev-vdW-DF2 was 50% off, and misses). The worst was four times too high, in a perfect layer that left its fragments no free site, and 3 more layers gave no value. The 10 chances that a precursor reacts at a collision were 4.2 decades off, too high in 8, which misses, and is no better than guessing one value for all (rev-vdW-DF2 was 4.0 decades off, too high in 8, and misses). About half of those references are our estimates from the dose that saturates a face, whereas the calculation is for its best site. The 12 chances that H₂ or CH₄ reacts at a collision with a metal were 1.6 decades off, too high in 12, which passes (rev-vdW-DF2 was 1.0 decades off, too high in 10, and passes). The 43 full layers' densities were 27% off, which misses. On metals the outcome was right for 42 of 43 molecules that react on heating, and 18 of 27 that leave whole, which misses. Another 5 of its slowest cases hadn't ended. No rate was checked for a precursor of Mo, Ru or Hf, on a native oxide, or for any precursor on a layer.", "definitions": "Energies are electronic ones, in eV, with no zero-point term. A binding energy, a top and a reaction energy count from the surface and the molecule apart, and are negative where they lie lower. A reaction's top is its highest saddle, or what stands in for one, and its products may lie higher still. Its barrier is that top above the whole molecule's bound state, as it's given. No barrier was searched between that state and the gas or a path's start, so the desorption barrier is taken as the binding's size. A reaction's values are those of the site where its path was followed, and its product may lie lower at another. A table of the fastest reaction's rates takes each method's own fastest at each temperature. But on a layer each reaction's way in from the gas was followed too, and gives the top where it's the harder step. A layer's loss counts from the intact layer, with any co-reactant apart. It's that of one of the better-held molecules, so a weaker one may go sooner, and the last ones later. A method that has no value for it is given r²SCAN+rVV10's in the fates. Those and the uptakes are a freshly dosed layer's, before any co-reactant. A star marks what is bound to the surface, and ·H a molecule or ligand that has taken up a hydrogen.", "rates": {"about": "Rates are by transition-state theory, from each named method's energies on r²SCAN+rVV10's structures, with a value for each temperature. The spread is the range of the methods' logarithms. rev-vdW-DF2 and optB88-vdW are close kin, so their agreement shows little. Gases are ideal, with their translation, rigid rotation, symmetry number and spin. Calculated vibrations are r²SCAN+rVV10's harmonic ones, of the whole molecule and of the surface's light atoms that it engages. A small imaginary one counts as real, and any under 50 cm⁻¹ is raised to that. Vibrations from the clean face are r²SCAN+rVV10's harmonic ones for the same sort of state without the inhibitor, so they leave out any entropy that crowding takes. Estimated vibrations come from a rule of ours, which turns a gas's rigid motions into soft vibrations and is fitted to calculated ones, so their prefactors are only typical ones. On 919 calculated states, most of them outside that fit, it misses the free energy's thermal part by 12% on average (about 13-fold in a rate at 280 °C), and by far more with bulky ligands, so it's shifted to match a like calculated state where there is one. Every site is taken to cover 0.2 nm², to match the calculated one, to ignore its neighbours and to trap each molecule that strikes it while it's empty. Desorption follows from that by detailed balance. “At once” marks a constant over kT/h, about 10¹³ s⁻¹, where this theory fails and no spread is given. A reaction's rate is how fast an unreacted site is converted for good, if that were its only reaction. A product can fall back until its by-product leaves, or until a further step uses it up, which is assumed to take a second. Only the time that a site spends unreacted is counted, so a rate can exceed that step's. A layer's group that leaves as a molecule counts as lost only once it's in the gas. An H atom that splits off an arriving molecule on a metal is assumed not to return. The rate includes the wait for a molecule, so it can't exceed the collisions, and methods that all reach that limit may still differ on the barrier. Tunnelling, other conformers and a weakly bound molecule's free gliding are left out, so the spread isn't the whole error. These are single steps on an ideal face, and not rates of growth.", "celsius": [250, 400, 550], "pressures_Pa": {"precursor": 10, "inhibitor": 100, "co-reactant": 100}}, "surfaces": {"Cu(111)": {"is": "bare Cu(111)", "work_function_eV": {"r²SCAN+rVV10": 4.93}}, "HfO₂": {"is": "amorphous HfO₂ with 6.7 OH per nm²", "note": "This is one patch of 1.2 nm² of one glass, whose sites differ from each other and from other patches'.", "slab's_band_edges_from_the_vacuum_eV": {"r²SCAN+rVV10": {"highest_filled": -5.69, "lowest_empty": -1.4}, "HSE06-D3(BJ)": {"highest_filled": -6.39, "lowest_empty": -1.07}}}}, "precursor_on_the_clean_surfaces": {"Cu(111)": {"cell": "0.88 nm², 64 atoms before the gas, 4×4 k-points and 540 eV", "whole_molecule": {"held_by": "3 bonds between its Mo and the face's Cu, 2 bonds between its O and the face's Cu and 3 bonds between its Cl and the face's Cu", "shortest_distances_Å": {"its Mo to the face's Cu": 2.62, "its O to the face's Cu": 2.05, "its Cl to the face's Cu": 2.49}, "its_most_stretched_bond": "Mo–Cl, by 16%", "bader_charge_of_the_bound_molecule_e": -0.77, "binding_energy_eV": {"r²SCAN+rVV10": -1.45, "rev-vdW-DF2": -0.88, "optB88-vdW": -0.93, "spread": "0.57 eV (39%)"}, "vibrations": "calculated", "desorption": {"log10_prefactor_per_second_at_400_C": 16.4, "log10_rate_constant_per_second": {"r²SCAN+rVV10": [3.7, 6.5, 8.3], "rev-vdW-DF2": [9.2, 10.8, 11.8], "optB88-vdW": [8.7, 10.4, 11.5], "spread": [5.5, 4.3, 3.5]}}}, "fastest_reaction_by_r²SCAN+rVV10_at_400_C": {"equation": "MoO₂Cl₂ → MoO₂Cl* + Cl* (one of its paths)", "doubts": ["Some of these results are doubtful; see the notes after them."], "sort": "a reaction in which its Mo–Cl bond parts", "lengths_at_its_top_Å": {"Mo–Cl, parting": 3.19}, "bader_charge_of_the_gas's_atoms_at_its_end_e": -0.9, "barrier_eV": {"r²SCAN+rVV10": 0.08, "rev-vdW-DF2": 0.12, "optB88-vdW": 0.13, "spread": "0.05 eV"}, "reaction_energy_eV": {"r²SCAN+rVV10": -1.91, "rev-vdW-DF2": -1.23, "optB88-vdW": -1.27, "spread": "0.68 eV (36%)"}, "vibrations": "calculated", "log10_prefactor_per_second_at_400_C": 12.2, "notes_on_the_results": {"doubts": ["By r²SCAN+rVV10 at 400 °C its product mostly falls back, so its rate rests on the assumed further step, and would be higher if that is quicker, as when its parts move apart on the metal or one of them desorbs.", "Its reaction energy is that of a lower form of the product, to which no way was calculated."]}}, "log10_rate_of_the_fastest_reaction_per_site_per_second": {"r²SCAN+rVV10": [3.8, 0.8, -1.6], "rev-vdW-DF2": [-1.8, -4.3, -5.8], "optB88-vdW": [-1.5, -4.0, -5.6], "spread": [5.6, 5.1, 4.2]}, "other_reactions": [{"equation": "MoO₂Cl₂ → MoO₂Cl* + Cl* (one of its paths)", "doubts": ["Some of these results are doubtful; see the notes after them."], "r²SCAN+rVV10": {"reaction_energy_eV": -1.89}, "notes_on_the_results": {"doubts": ["At 400 °C its product mostly falls back.", "Its reaction energy is that of a lower form of the product, to which no way was calculated."]}}]}, "HfO₂": {"cell": "1.19 nm², 105 atoms before the gas, 1×1 k-points and 540 eV", "doubts": ["Some of these results are doubtful; see the notes after them."], "whole_molecule": {"held_by": "2 bonds between its Mo and the face's O, 1 bond between its O and the face's Hf, 1 hydrogen bond between its Cl and the face's H and 1 hydrogen bond between its O and the face's H", "shortest_distances_Å": {"its Mo to the face's O": 2.07, "its O to the face's Hf": 2.21, "its Cl to the face's H": 2.14}, "its_most_stretched_bond": "Mo–Cl, by 9%", "bader_charge_of_the_bound_molecule_e": -0.22, "binding_energy_eV": {"r²SCAN+rVV10": -1.92, "rev-vdW-DF2": -1.5, "optB88-vdW": -1.7, "HSE06-D3(BJ)": -1.88, "ωB97M-V": -1.86, "spread": "0.42 eV (22%)"}, "vibrations": "calculated", "desorption": {"log10_prefactor_per_second_at_400_C": 18.1, "log10_rate_constant_per_second": {"r²SCAN+rVV10": [0.8, 4.7, 7.1], "rev-vdW-DF2": [4.8, 7.8, 9.7], "optB88-vdW": [3.0, 6.4, 8.5], "HSE06-D3(BJ)": [1.3, 5.0, 7.4], "ωB97M-V": [1.4, 5.1, 7.5], "spread": [4.0, 3.1, 2.6]}}}, "fastest_reaction_by_r²SCAN+rVV10_at_400_C": {"equation": "O–H* + MoO₂Cl₂ → O–MoO₂Cl* + HCl", "doubts": ["Some of these results are doubtful; see the notes after them."], "sort": "exchange of its Cl with the face's O–H", "lengths_at_its_top_Å": {"O–H, parting": 1.37, "H–Cl, forming": 1.44, "Mo–O, forming": 1.89}, "barrier_eV": {"r²SCAN+rVV10": 0.59, "rev-vdW-DF2": 0.48, "optB88-vdW": 0.54, "HSE06-D3(BJ)": 0.46, "ωB97M-V": 0.71, "spread": "0.25 eV (42%)"}, "reaction_energy_with_the_by_product_in_the_gas_eV": {"r²SCAN+rVV10": -1.02, "rev-vdW-DF2": -0.77, "optB88-vdW": -0.89, "HSE06-D3(BJ)": -1.1, "ωB97M-V": -1.01, "spread": "0.33 eV (32%)"}, "the_same_with_the_product_settled_to_a_lower_form_which_the_rates_do_not_use_eV": {"r²SCAN+rVV10": -1.22, "rev-vdW-DF2": -0.93, "optB88-vdW": -1.05, "HSE06-D3(BJ)": -1.31, "ωB97M-V": -1.21, "spread": "0.38 eV (31%)"}, "desorption_barrier_of_the_by_product_eV": {"r²SCAN+rVV10": 0.36, "rev-vdW-DF2": 0.33, "optB88-vdW": 0.36, "HSE06-D3(BJ)": 0.38, "ωB97M-V": 0.28, "spread": "0.10 eV (28%)"}, "vibrations": "calculated", "log10_prefactor_per_second_at_400_C": 12.4, "notes_on_the_results": {"doubts": ["An approximate top stands in for its transition state, so its rate is rough.", "Its top is a saddle that a separate search of ours found, and wasn't converged again here."]}}, "log10_rate_of_the_fastest_reaction_per_site_per_second": {"r²SCAN+rVV10": [4.2, 4.2, 4.1], "rev-vdW-DF2": [4.2, 4.2, 4.0], "optB88-vdW": [4.2, 4.2, 4.1], "HSE06-D3(BJ)": [4.2, 4.2, 4.1], "ωB97M-V": [4.2, 4.2, 4.1], "spread": [0.0, 0.0, 0.1]}, "other_reactions": [{"equation": "MoO₂Cl₂ → MoO₂Cl* + Cl*", "doubts": ["Some of these results are doubtful; see the notes after them."], "r²SCAN+rVV10": {"reaction_energy_eV": -1.87}, "notes_on_the_results": {"doubts": ["At 400 °C its product mostly falls back.", "One of its bonds parts where no saddle was located, so its saddle is that of another stage.", "Its saddle is very loose, or another motion's."]}}, {"equation": "O–H* + MoO₂Cl₂ → O–MoOCl₂(OH)*", "doubts": ["Some of these results are doubtful; see the notes after them."], "r²SCAN+rVV10": {"reaction_energy_eV": -1.96}, "notes_on_the_results": {"doubts": ["At 400 °C its product mostly falls back.", "Its reaction energy is that of a lower form of the product, to which no way was calculated."]}}], "notes_on_the_results": {"doubts": ["D3's coefficients for Mo switch near these structures, by a step of about 0.09 eV for each such atom, so HSE06-D3(BJ)'s values are less sure."]}}}, "inhibitor_on_the_clean_surfaces": {"Cu(111)": {"cell": "0.88 nm², 64 atoms before the gas, 4×4 k-points and 510 eV", "whole_molecule": {"held_by": "no bond or hydrogen bond, going by distances", "shortest_distances_Å": {"its N to the face's Cu": 2.36}, "its_most_stretched_bond": "Si–N, by 4%", "bader_charge_of_the_bound_molecule_e": 0.0, "binding_energy_eV": {"r²SCAN+rVV10": -0.93, "rev-vdW-DF2": -0.66, "optB88-vdW": -0.81, "spread": "0.27 eV (29%)"}, "vibrations": "calculated", "desorption": {"log10_prefactor_per_second_at_400_C": 17.7, "log10_rate_constant_per_second": {"r²SCAN+rVV10": [9.7, 11.5, 12.6], "rev-vdW-DF2": [12.4, "at once", "at once"], "optB88-vdW": [10.9, 12.5, "at once"], "spread": [2.7, null, null]}}}, "fastest_reaction_by_r²SCAN+rVV10_at_400_C": {"equation": "SiMe₃(NMe₂) → C₅H₁₄NSi* + H*, by C–H scission", "doubts": ["Some of these results are doubtful; see the notes after them."], "sort": "scission of one of its C–H bonds", "lengths_at_its_top_Å": {"C–H, parting": 2.1}, "bader_charge_of_the_gas's_atoms_at_its_end_e": -0.26, "barrier_eV": {"r²SCAN+rVV10": 0.96, "rev-vdW-DF2": 0.87, "optB88-vdW": 0.94, "spread": "0.09 eV (9%)"}, "top_eV": {"r²SCAN+rVV10": 0.03, "rev-vdW-DF2": 0.21, "optB88-vdW": 0.13, "spread": "0.18 eV"}, "reaction_energy_eV": {"r²SCAN+rVV10": -0.37, "rev-vdW-DF2": -0.09, "optB88-vdW": -0.17, "spread": "0.28 eV (76%)"}, "vibrations": "calculated", "log10_prefactor_per_second_at_400_C": 13.3, "notes_on_the_results": {"doubts": ["By r²SCAN+rVV10 at 400 °C its H could return within a second, so its rate holds only if that H is carried off."]}}, "log10_rate_of_the_fastest_reaction_per_site_per_second": {"r²SCAN+rVV10": [0.7, 0.7, 0.7], "rev-vdW-DF2": [-1.0, -0.7, -0.4], "optB88-vdW": [-0.2, -0.1, 0.1], "spread": [1.7, 1.4, 1.1]}, "other_reactions": [{"equation": "SiMe₃(NMe₂) → SiMe₃* + NMe₂*", "r²SCAN+rVV10": {"top_eV": 0.87, "reaction_energy_eV": -0.45}, "notes_on_the_results": {"doubts": ["At 400 °C its product mostly falls back."]}}]}, "HfO₂": {"cell": "1.19 nm², 105 atoms before the gas, 1×1 k-points and 540 eV", "whole_molecule": {"held_by": "1 bond between its N and the face's Hf", "shortest_distances_Å": {"its N to the face's Hf": 2.73}, "its_most_stretched_bond": "Si–N, by 4%", "bader_charge_of_the_bound_molecule_e": 0.02, "binding_energy_eV": {"r²SCAN+rVV10": -1.17, "rev-vdW-DF2": -0.89, "optB88-vdW": -1.18, "HSE06-D3(BJ)": -1.27, "ωB97M-V": -1.31, "spread": "0.42 eV (36%)"}, "vibrations": "calculated", "desorption": {"log10_prefactor_per_second_at_400_C": 19.1, "log10_rate_constant_per_second": {"r²SCAN+rVV10": [9.3, 11.5, 12.9], "rev-vdW-DF2": [12.1, "at once", "at once"], "optB88-vdW": [9.3, 11.5, 12.8], "HSE06-D3(BJ)": [8.4, 10.8, 12.3], "ωB97M-V": [8.0, 10.5, 12.0], "spread": [4.1, null, null]}}}, "fastest_reaction_by_r²SCAN+rVV10_at_400_C": {"equation": "O–H* + SiMe₃(NMe₂) → O–SiMe₃* + HNMe₂", "sort": "exchange of its NMe₂ with the face's O–H", "lengths_at_its_top_Å": {"O–H, parting": 1.67, "H–N, forming": 1.04, "Si–O, forming": 1.85}, "barrier_eV": {"r²SCAN+rVV10": 0.76, "rev-vdW-DF2": 0.59, "optB88-vdW": 0.73, "HSE06-D3(BJ)": 0.84, "ωB97M-V": 0.98, "spread": "0.39 eV (51%)"}, "top_eV": {"r²SCAN+rVV10": -0.41, "rev-vdW-DF2": -0.29, "optB88-vdW": -0.45, "HSE06-D3(BJ)": -0.43, "ωB97M-V": -0.33, "spread": "0.16 eV (39%)"}, "reaction_energy_with_the_by_product_in_the_gas_eV": {"r²SCAN+rVV10": -0.96, "rev-vdW-DF2": -0.85, "optB88-vdW": -0.94, "HSE06-D3(BJ)": -1.02, "ωB97M-V": -0.95, "spread": "0.17 eV (18%)"}, "desorption_barrier_of_the_by_product_eV": {"r²SCAN+rVV10": 0.95, "rev-vdW-DF2": 0.84, "optB88-vdW": 1.01, "HSE06-D3(BJ)": 0.97, "ωB97M-V": 0.93, "spread": "0.17 eV (18%)"}, "vibrations": "calculated", "log10_prefactor_per_second_at_400_C": 11.7}, "log10_rate_of_the_fastest_reaction_per_site_per_second": {"r²SCAN+rVV10": [0.4, -0.3, -0.6], "rev-vdW-DF2": [-0.8, -1.1, -1.4], "optB88-vdW": [0.7, 0.0, -0.4], "HSE06-D3(BJ)": [0.5, -0.1, -0.5], "ωB97M-V": [-0.4, -0.9, -1.1], "spread": [1.5, 1.1, 1.0]}, "other_reactions": [{"equation": "SiMe₃(NMe₂) → SiMe₃* + NMe₂*, with further changes of bonds", "doubts": ["Some of these results are doubtful; see the notes after them."], "r²SCAN+rVV10": {"top_eV": 0.26, "reaction_energy_eV": -1.41}, "notes_on_the_results": {"doubts": ["Bonds other than its own changed too, and the energies include that.", "Its reaction energy is that of a lower form of the product, to which no way was calculated."]}}]}}, "inhibitor_layers": {"Cu(111)": {"form": "a layer of SiC₅H₁₄N from SiMe₃(NMe₂), held by C–Cu bonds (SiMe₃(NMe₂) → SiC₅H₁₄N* + ½ H₂)", "height_Å": 6.2, "bonds_to_the_face": {"C–Cu": {"for_each_molecule": 1.5, "mean_Å": 2.17}, "N–Cu": {"for_each_molecule": 0.2, "mean_Å": 2.19}}, "share_of_the_face_hidden_from_above": 0.98, "widest_opening_from_above_Å": 0.5, "widest_opening_with_one_missing_Å": 5.2, "energy_of_adding_the_first_eV": {"r²SCAN+rVV10": -0.1, "rev-vdW-DF2": 0.21, "optB88-vdW": 0.15, "spread": "0.31 eV (310%)"}, "notes_on_the_results": {"doubts": ["By r²SCAN+rVV10 this form wouldn't be taken up in 100 s at 100 Pa and then stay for a second, between 100 and 300 °C, so the layer may not form.", "At 200 °C, with the inhibitor at 100 Pa and what it gives off at 0.1 Pa, this layer's free energy is about 2.2 eV a cell above that of the clean face, by r²SCAN+rVV10 and a lone molecule's thermal terms. So it would fill only with more of the inhibitor, or less of that gas."]}}, "HfO₂": {"height_Å": 3.5, "bonds_to_the_face": {"Si–O": {"for_each_molecule": 1.0, "mean_Å": 1.66}}, "share_of_the_face_hidden_from_above": 0.76, "widest_opening_from_above_Å": 3.5, "widest_opening_with_one_missing_Å": 5.1, "face's_protons_left_in_the_cell": {"O–H": 5}, "energy_of_adding_the_first_eV": {"r²SCAN+rVV10": -1.02, "rev-vdW-DF2": -0.89, "optB88-vdW": -1.01, "HSE06-D3(BJ)": -1.08, "ωB97M-V": -1.03, "spread": "0.19 eV (19%)"}, "loss_by_heat": {"equation": "C₃H₉OSi* + H* → C₃H₁₀OSi", "top_eV": {"r²SCAN+rVV10": 0.8, "rev-vdW-DF2": 0.73, "optB88-vdW": 0.74, "HSE06-D3(BJ)": 0.8, "ωB97M-V": 0.88, "spread": "0.15 eV (19%)"}, "note": "In r²SCAN+rVV10 its top is crossed far faster than this, and the rate is set by the escape of what leaves.", "reaction_energy_with_the_by_product_adsorbed_eV": {"r²SCAN+rVV10": 0.79, "rev-vdW-DF2": 0.72, "optB88-vdW": 0.72, "HSE06-D3(BJ)": 0.78, "ωB97M-V": 0.82, "spread": "0.10 eV (13%)"}, "reaction_energy_with_the_by_product_in_the_gas_eV": {"r²SCAN+rVV10": 2.28, "rev-vdW-DF2": 2.02, "optB88-vdW": 2.25, "HSE06-D3(BJ)": 2.31, "ωB97M-V": 2.36, "spread": "0.34 eV (15%)"}, "vibrations": "calculated", "log10_rate_per_molecule_per_second": {"r²SCAN+rVV10": [-2.8, 1.8, 4.7], "rev-vdW-DF2": [-0.3, 3.8, 6.3], "optB88-vdW": [2.0, 4.9], "HSE06-D3(BJ)": [-3.1, 1.6, 4.5], "ωB97M-V": [-3.6, 1.2, 4.2]}}, "loss_by_H₂": {"equation": "C₃H₉OSi* + H₂ → C₃H₁₀OSi + H*", "top_eV": {"r²SCAN+rVV10": 1.52, "rev-vdW-DF2": 1.53, "optB88-vdW": 1.58, "HSE06-D3(BJ)": 1.52, "ωB97M-V": 1.61, "spread": "0.09 eV (6%)"}, "reaction_energy_with_the_by_product_in_the_gas_eV": {"r²SCAN+rVV10": 2.01, "rev-vdW-DF2": 1.93, "optB88-vdW": 2.15, "HSE06-D3(BJ)": 1.98, "ωB97M-V": 1.98, "spread": "0.22 eV (11%)"}, "vibrations": "calculated", "log10_rate_per_molecule_per_second": {"r²SCAN+rVV10": [-12.2, -8.9, -6.7], "rev-vdW-DF2": [-12.3, -8.9, -6.8], "optB88-vdW": [-12.9, -9.3, -7.1], "HSE06-D3(BJ)": [-12.2, -8.8, -6.7], "ωB97M-V": [-13.1, -9.6, -7.3], "spread": [0.9, 0.8, 0.6]}}}}, "precursor_on_a_full_layer": {"Cu(111)": "It wasn't calculated, since this layer isn't shown to stay at any of these temperatures, by any of the methods.", "HfO₂": {"note": "These take the layer as given, though r²SCAN+rVV10 doesn't show it to stay at 400 or 550 °C.", "cell": "1.19 nm², with 141 atoms in the slab and its layer, 1×1 k-points and a cutoff of 540 eV", "not_searched": ["The clean face's reaction O–H* + MoO₂Cl₂ → O–MoOCl₂(OH)* wasn't searched here."], "whole_molecule": {"held_by": "bonding of its Mo to the face's O and hydrogen bonding of its O to the face's H", "shortest_distances_Å": {"its O to the face's H": 1.75, "its Mo to the face's O": 2.07}, "height_of_its_Mo_above_the_undisturbed_layer's_highest_heavy_atom_Å": -3.2, "bader_charge_of_the_bound_molecule_e": -0.25, "binding_energy_eV": {"r²SCAN+rVV10": -1.19, "rev-vdW-DF2": -0.83, "optB88-vdW": -1.09, "HSE06-D3(BJ)": -1.43, "spread": "0.60 eV (50%)"}, "vibrations": "estimated", "desorption": {"log10_prefactor_per_second_at_400_C": 17.8, "log10_rate_constant_per_second": {"r²SCAN+rVV10": [6.8, 9.2, 10.8], "rev-vdW-DF2": [10.3, 12.0, 13.0], "optB88-vdW": [7.7, 10.0, 11.4], "HSE06-D3(BJ)": [4.5, 7.5, 9.4], "spread": [5.8, 4.5, 3.6]}}}, "fastest_reaction_by_r²SCAN+rVV10_at_400_C": {"equation": "O–H* + MoO₂Cl₂ → O–MoO₂Cl* + HCl", "doubts": ["Some of these results are doubtful; see the notes after them."], "sort": "exchange of its Cl with the face's O–H", "lengths_at_its_top_Å": {"O–H, parting": 2.22, "H–Cl, forming": 1.3, "Mo–O, forming": 1.89}, "barrier_eV": {"r²SCAN+rVV10": 0.88, "rev-vdW-DF2": 0.82, "optB88-vdW": 0.8, "HSE06-D3(BJ)": 0.85, "spread": "0.08 eV (9%)"}, "top_eV": {"r²SCAN+rVV10": -0.32, "rev-vdW-DF2": -0.01, "optB88-vdW": -0.29, "HSE06-D3(BJ)": -0.58, "spread": "0.57 eV (178%)"}, "reaction_energy_with_the_by_product_in_the_gas_eV": {"r²SCAN+rVV10": -0.33, "rev-vdW-DF2": -0.16, "optB88-vdW": -0.36, "HSE06-D3(BJ)": -0.64, "spread": "0.48 eV (145%)"}, "vibrations": "calculated and from the clean face and estimated", "log10_prefactor_per_second_at_400_C": 13.2, "notes_on_the_results": {"doubts": ["Its saddle wasn't followed down to the reactants and the products.", "In the learned potential its products didn't keep the equation's bonds while they lay together on the surface, so only their energy apart is given.", "Other bonds changed too, or an inhibitor was pushed up, and the energies include that."]}}, "log10_rate_of_the_fastest_reaction_per_site_per_second": {"r²SCAN+rVV10": [2.2, 1.5, 1.2], "rev-vdW-DF2": [-0.8, -0.8, -0.7], "optB88-vdW": [1.9, 1.3, 1.0], "HSE06-D3(BJ)": [4.0, 3.4, 2.7], "spread": [4.8, 4.2, 3.4]}, "other_reactions": [{"equation": "MoO₂Cl₂ → MoO₂Cl* + Cl*", "doubts": ["Some of these results are doubtful; see the notes after them."], "r²SCAN+rVV10": {"top_eV": 0.03}, "notes_on_the_results": {"doubts": ["At 400 °C its product mostly falls back.", "Other bonds changed too, or an inhibitor was pushed up, and the energies include that."]}}, {"equation": "O–[C₃H₉Si]* + MoO₂Cl₂ → O–MoOCl₂(O[C₃H₉Si])*, where the inhibitor's group is in square brackets", "doubts": ["Some of these results are doubtful; see the notes after them."], "r²SCAN+rVV10": {"top_eV": 0.26}, "notes_on_the_results": {"doubts": ["At 400 °C its product mostly falls back.", "Its saddle wasn't followed down to the reactants and the products."]}}]}}, "precursor_on_a_layer_with_one_molecule_missing": {"Cu(111)": "It wasn't calculated, since this layer isn't shown to stay at any of these temperatures, by any of the methods.", "HfO₂": {"note": "These take the layer as given, though r²SCAN+rVV10 doesn't show it to stay at 400 or 550 °C.", "cell": "1.19 nm², with 129 atoms in the slab and its layer, 1×1 k-points and a cutoff of 540 eV", "doubts": ["Some of these results are doubtful; see the notes after them."], "not_searched": ["The clean face's reaction O–H* + MoO₂Cl₂ → O–MoOCl₂(OH)* wasn't searched here."], "whole_molecule": {"held_by": "bonding of its Mo to the face's O, bonding of its O to the face's Hf and hydrogen bonding of its Cl to the face's H", "shortest_distances_Å": {"its Mo to the face's O": 2.08, "its O to the face's Hf": 2.37}, "height_of_its_Mo_above_the_undisturbed_layer's_highest_heavy_atom_Å": -3.4, "bader_charge_of_the_bound_molecule_e": -0.22, "binding_energy_eV": {"r²SCAN+rVV10": -1.61, "rev-vdW-DF2": -1.21, "optB88-vdW": -1.47, "HSE06-D3(BJ)": -1.74, "spread": "0.53 eV (33%)"}, "vibrations": "estimated", "desorption": {"log10_prefactor_per_second_at_400_C": 18.7, "log10_rate_constant_per_second": {"r²SCAN+rVV10": [3.4, 6.8, 9.0], "rev-vdW-DF2": [7.2, 9.8, 11.4], "optB88-vdW": [4.7, 7.8, 9.8], "HSE06-D3(BJ)": [2.1, 5.8, 8.1], "spread": [5.1, 4.0, 3.3]}}}, "fastest_reaction_by_r²SCAN+rVV10_at_400_C": {"equation": "O–H* + MoO₂Cl₂ → O–MoO₂Cl* + HCl", "sort": "exchange of its Cl with the face's O–H", "lengths_at_its_top_Å": {"O–H, parting": 1.11, "H–Cl, forming": 1.7, "Mo–O, forming": 1.92}, "barrier_eV": {"r²SCAN+rVV10": 0.75, "rev-vdW-DF2": 0.68, "optB88-vdW": 0.69, "HSE06-D3(BJ)": 0.73, "spread": "0.07 eV (9%)"}, "top_eV": {"r²SCAN+rVV10": -0.85, "rev-vdW-DF2": -0.54, "optB88-vdW": -0.78, "HSE06-D3(BJ)": -1.02, "spread": "0.48 eV (56%)"}, "reaction_energy_with_the_by_product_in_the_gas_eV": {"r²SCAN+rVV10": -0.74, "rev-vdW-DF2": -0.57, "optB88-vdW": -0.72, "HSE06-D3(BJ)": -0.94, "spread": "0.37 eV (50%)"}, "desorption_barrier_of_the_by_product_eV": {"r²SCAN+rVV10": 0.41, "rev-vdW-DF2": 0.37, "optB88-vdW": 0.47, "HSE06-D3(BJ)": 0.44, "spread": "0.10 eV (24%)"}, "vibrations": "calculated and from the clean face and estimated", "log10_prefactor_per_second_at_400_C": 13.2}, "log10_rate_of_the_fastest_reaction_per_site_per_second": {"r²SCAN+rVV10": [4.2, 4.1, 3.6], "rev-vdW-DF2": [3.6, 2.5, 1.8], "optB88-vdW": [4.2, 3.9, 3.2], "HSE06-D3(BJ)": [4.2, 4.2, 4.0], "spread": [0.6, 1.7, 2.2]}, "other_reactions": [{"equation": "MoO₂Cl₂ → MoO₂Cl* + Cl*", "doubts": ["Some of these results are doubtful; see the notes after them."], "notes_on_the_results": {"doubts": ["Its top is a constrained structure, and no saddle.", "At 400 °C its product mostly falls back.", "No top was located before its product, and none is given. A constrained structure beyond that product stands in for one in its rates, which would be about the same without it.", "Other bonds changed too, or an inhibitor was pushed up, and the energies include that."]}}, {"equation": "O–[C₃H₉Si]* + MoO₂Cl₂ → O–MoOCl₂(O[C₃H₉Si])*, where the inhibitor's group is in square brackets", "r²SCAN+rVV10": {"top_eV": 0.53, "reaction_energy_eV": -1.46}}], "notes_on_the_results": {"doubts": ["D3's coefficients for Mo switch near these structures, by a step of about 0.12 eV for each such atom, so HSE06-D3(BJ)'s values are less sure."]}}}, "comparison": {"about": "These are calculated steps on ideal slabs, and no forecast of whether or where a film grows, even where the methods agree. A rule that we built on such steps called 22 of 50 published cases of selective deposition rightly (44%), where always saying “no selectivity” gets 25. What follows comes from the same states as the rates above. The precursor's uptake is how often an empty site gains it for at least a second. Where the bound molecule stays that long, every collision is assumed to count, less any that a calculated saddle before that state turns back. Otherwise it's the collisions times the chance of its likeliest reaction that leaves its central atom there. It has a range where a product can fall back or carry that atom off, or where the whole molecule, if it ignored its neighbours, would fill most sites but leaves within a second, as the further step that uses that state up takes a second or no time. Where r²SCAN+rVV10 has a by-product leave within that second, its calculated exit is the further step, and gives no range. By our own criterion the inhibitor stays where a lone molecule takes the layer's form within 100 s at 100 Pa, and then can't return to the gas within a second. A form that loses an H to a metal, or an acidic one to a bare metallic nitride's N or a metal's adsorbed O (whose hop to the metal is assumed), stays instead unless it's over 0.2 eV uphill in free energy, with that H adsorbed or gone as H₂ at 0.1 Pa, and always where we lack the H's energy. The layer is then taken to be complete, unless heat removes one of its molecules, or takes one over the top of a scission on a metal (other than a β hydrogen's), within a second, which may only thin it, and the precursor then has no rate. Nor has it where a form that wouldn't last crosses such a top, or loses one of two fragments other than H, sooner than it returns to the gas. Otherwise, where no form stays the surface is taken to be clean, though a few molecules may still break there, and where only another form does, whose layer wasn't calculated, the precursor has no rate. A layer is full by our own cut-off on what a further molecule gains, and a missing molecule's site is as it was before the inhibitor came. Further bonds, cross-links and reactions of a molecule's leftover ligands are left out, and only a few sorts of loss were searched. A form that has given off a by-product is assumed not to return, though on a hydroxylated oxide it might, by taking a neighbouring OH's proton.", "the_inhibitor's_fate": {"Cu(111)": {"r²SCAN+rVV10": ["doesn't stay", "doesn't stay", "doesn't stay"], "rev-vdW-DF2": ["doesn't stay", "doesn't stay", "doesn't stay"], "optB88-vdW": ["doesn't stay", "doesn't stay", "doesn't stay"]}, "HfO₂": {"r²SCAN+rVV10": ["stays", "thins or decomposes", "thins or decomposes"], "rev-vdW-DF2": ["stays", "thins or decomposes", "thins or decomposes"], "optB88-vdW": ["stays", "thins or decomposes", "thins or decomposes"], "HSE06-D3(BJ)": ["stays", "thins or decomposes", "thins or decomposes"], "ωB97M-V": ["stays", "thins or decomposes", "thins or decomposes"]}}, "log10_of_the_precursor's_uptake_on_Cu(111)_over_that_on_HfO₂": {"without the inhibitor": {"r²SCAN+rVV10": [-0.1, "-3.3 to 0.0", "-5.7 to 0.0"], "rev-vdW-DF2": ["-6.0 to 0.0", "-8.4 to -0.1", "-9.8 to -0.4"], "optB88-vdW": ["-5.7 to 0.0", "-8.2 to -0.1", "-9.7 to -0.3"], "spread": [5.9, 5.1, 4.1]}}, "at_400_C": {"the inhibitor": "By r²SCAN+rVV10, on Cu(111) the inhibitor doesn't stay, and on HfO₂ it thins or decomposes. On HfO₂ heat removes a better-held molecule of the layer in about 10^-2 s (C₃H₉OSi* + H* → C₃H₁₀OSi, +2.3 eV). What that leaves can differ from the calculated gap.", "without the inhibitor": "By r²SCAN+rVV10, on Cu(111) the precursor is taken up by reacting (MoO₂Cl₂ → MoO₂Cl* + Cl* (one of its paths)), at about 10^1 s⁻¹, or at about 10^4 s⁻¹ if that product, which can fall back, is used up at once. On HfO₂ the precursor is taken up by reacting (O–H* + MoO₂Cl₂ → O–MoO₂Cl* + HCl), at very roughly 10^4 s⁻¹. On HfO₂ the top is approximate, so the rate is rough. Its calculated uptake is left undecided between the two by all 3 methods. It's over 1 s⁻¹ on both by r²SCAN+rVV10."}}}